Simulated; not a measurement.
{"formula": "Fe3Te4", "space_group": "R-3", "property": "orbital make-up of the electronic states", "method": {"name": "r²SCAN, with Löwdin's projections of the states", "program": "our DFT code", "known_error": "In our tests on 61 crystals, our DFT code and VASP agreed within 0.05 eV on a centre and 1 point on a share nine times in ten, but another choice of orbitals often changes a share by 10 to 60% of itself, and typically moves a centre by 0.1 eV, or by 0.3 for an early metal's d and 0.7 for a metal's p."}, "notes": ["Our DFT code projects the states on free atoms' orbitals, made orthogonal by Löwdin's method, and our own script averages over energy, so counts and shares are approximate.", "A shell's centre is the mean energy of the middle 80% of its filled states, over all its element's atoms, and its marks are the means around their 10% and 90% points. Its count includes its share of the bonds, so a formally empty shell has one too.", "Energies are from the Fermi level, and states are counted down to −12 eV, or −17 for Te 5s and Te 5p. A shell may have gaps between its marks, so its centre is a mean and needn't be a level. Weight in a distant band can pull a mark far out, and the centre too.", "Densities of states are of both spins, and are converged to about 5%, except beside narrow peaks and in dips. Those at the Fermi level are averaged over about 0.1 eV, so beside a steep edge they take in its tail.", "The rest of the states lies in shells that aren't named, such as most elements' outer s, or in no orbital, as between the atoms. Most metals' empty p shells aren't projected on, so their neighbours' counts and shares take in part of that weight.", "These states are calculated without spin–orbit coupling, which would split Te 5p.", "The remaining notes are on the crystal's structure and ground state.", "r²SCAN can give a metal moments that are too large, or that the real one lacks, and can choose the wrong order."], "values": {"filled_shells": {"Fe 3d": {"electrons_per_atom": 6.7, "centre_eV": -2.75, "lower_mark_eV": -4.7, "upper_mark_eV": -0.7}, "Te 5s": {"electrons_per_atom": 1.9, "centre_eV": -11.54, "lower_mark_eV": -12.7, "upper_mark_eV": -7.4}, "Te 5p": {"electrons_per_atom": 4.3, "centre_eV": -3.19, "lower_mark_eV": -5.6, "upper_mark_eV": -0.8}}, "states_at_the_fermi_level_per_eV_per_atom": 0.42, "mean_states_per_eV_per_atom_in_ranges_from_the_fermi_level": {"−1.5 to 0 eV": 0.84, "−0.3 to 0 eV": 0.68, "0 to 0.3 eV": 0.35, "0 to 1.5 eV": 0.74}, "shares_at_the_fermi_level_percent": {"Te 5p": 60, "Fe 3d": 34, "Te 5s": 1, "the rest": 5}, "states_at_the_fermi_level_per_eV_per_atom_of_its_element": {"Fe 3d": 0.34, "Te 5s": 0.009, "Te 5p": 0.44}}, "structure": {"cell": {"a": 10.032, "c": 11.253}, "sites": [["Fe", "18f", 0.0079, 0.1465, 0.3955], ["Te", "6c", 0, 0, 0.2019], ["Te", "18f", 0.0155, 0.3687, 0.2494]], "relaxed_in": "r²SCAN", "starting_structure": "a calculated one from the Open Quantum Materials Database"}, "ground_state": {"method": "r²SCAN", "program": "our DFT code", "energy_above_hull_meV_per_atom": 74, "magnetic_order": "ferromagnetic"}, "notes_on_the_results": {"notes": ["Within 1.5 eV of the Fermi level the density of states, per eV and atom and averaged over about 0.1 eV, is highest (1.23) at +1.35 eV. Within 1.5 eV of the Fermi level it is lowest (0.35) at +0.25 eV."]}, "run_times": {"this_property": ["Our DFT code, r²SCAN single point with density of states (14 atoms, 5×5×5 k-mesh, 10×10×10 k-mesh for the density of states, spin-polarised): 99 s on 16 vCPUs (AMD EPYC)."]}}